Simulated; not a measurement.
{"property": "capture of carriers at a defect's level", "host": "silicon", "formula": "Si", "space_group": "Fd-3m", "defect": "Y on a site of Si", "symbol": "Y_Si", "level": "(0/-1)", "series": ["Capture at the levels of Y_Si in silicon", "Capture at the (0/-1) level of Y_Si in silicon, alone and with a neighbouring defect", "Capture at the (0/-1) level of defects on a site of Si in silicon", "Capture at the (0/-1) level of Y on a group-IV site, in several hosts"], "method": "Every value is calculated by DFT, and not measured, in our plane-wave PAW DFT code. Each is under its method's name: the screened hybrid HSE06; DD-r²SCAN, which is r²SCAN with a share of 1/ε∞ = 0.089 of unscreened exact exchange; the middle-range hybrid HISS; or plain r²SCAN, whose gap is too narrow. The cell has 216 sites, on r²SCAN's lattice, with a shifted 2×2×2 k-mesh and smooth cutoffs centred on 300 eV (HSE06, DD-r²SCAN, HISS and r²SCAN). Each charge's start came from a search of many sites, shapes and spins in r²SCAN and HSE06. HSE06 relaxed those starts. To find two states that a downhill path joins, one charge's structure is then given the other charge and relaxed. Each method relaxed both states at those spins, and followed each along the line through the minima, with closed shells kept unpolarised. Lower electronic states were searched for at both minima's structures, and not at the other points. The points take a looser SCF tolerance than the default, which moved a test's energy by under 0.2 meV. Where the carrier leaves its orbital on the defect, the difference of the two curves is extended as a straight line. Levels have Kumagai and Oba's correction (Phys. Rev. B 89, 195205), and count from that method's own band edges. Cross-sections follow Alkauskas, Yan and Van de Walle (Phys. Rev. B 90, 075202), on each method's anharmonic curves. All take HSE06's electron–phonon coupling with the bands within 26 meV of the edge, uncorrected for the cell's charge, and a point charge's Sommerfeld factor at HSE06's harmonic mean mass. That analysis is by our own code. There is no spin–orbit coupling, dispersion term, vibrational entropy or narrowing of the gap by vibrations.", "lab_check": {"result": "This kind missed most of the marks that were set before it was compared with measurements. Only its levels passed. The figures are HSE06's, mostly for Si, Ge and GaN, and no gate oxide or silicon nitride was checked.", "levels": "Passed in HSE06 and DD-r²SCAN, and missed in the other two. 55 of 57 were found, and missed by 0.13 eV on average (10% of the gap), and by up to 0.67. DD-r²SCAN's missed by 0.13, HISS's by 0.18 and r²SCAN's by 0.28. Differences within a host missed by 0.14 eV, which is 90% of their mean size, though those over 0.2 eV had the right sign in 93% of pairs. The only three in oxides (Ga₂O₃ and ZnO) were all about 0.4 eV too shallow (34 to 71% of their depth). HSE06's gaps of GaN and AlN are 8% too narrow, and the other hybrids' 5 to 16% too wide. Oxides' gaps may be further off.", "relaxation_energies": "Missed. 20 were too large by 0.17 eV on average (53% of the measured mean), as an offset and not a factor, and the other hybrids' were larger still. In GaN about 0.07 eV of that comes from how the measured ones are defined. Changes within a host were good to 28%, and those over 0.1 eV had the right sign in 96% of pairs. Ten phonon energies were 37% too low, largely as they leave out the ions beyond the cell.", "light": "Missed. All 16 energies were too low, by 0.45 eV on average (17%; DD-r²SCAN's missed by 12% and HISS's by 11%) and by up to 1.3 in ZnO, though changes over 0.2 eV within a host all had the right sign. Ten widths in GaN were within 11% on average, but their order was unreliable.", "cross_sections": "Missed badly. 30 of 44 got a value. The 16 that release under three times their relaxation energy were off by a median factor of 10, and by up to 10⁵. The other 14 were off by a median factor of about 6,000, and by up to 10¹⁰ or more, nearly all too low, as were all 7 at attractive centres.", "barriers": "Missed. The cross-sections' own had a value for only 11, which missed by 0.02 eV on average, or as much as their size. Of the 16 classical barriers on the curves, 8 were under 0.1 eV, and the rest were 0.12 to 2.3 eV. So a high barrier or a small cross-section here doesn't show that the real capture is slow."}, "known_error": "A random sample, of 69 levels of 25 defects, was repeated in HSE06 in a cell about twice as large, at one k-point. In gaps over 2 eV the levels moved by 0.3% of the gap on average, the relaxation energies by 1.5% of their mean and the barriers by 5% of theirs. In narrower gaps those were 1.3%, 7% and 27%, the last mostly in a few cases. Cross-sections typically moved under twofold, but at worst by over 10⁵ (in Ge). By the later, fuller set of those repeats, about one in nine distances between the minima, and one in seven Huang–Rhys factors, moved by 10% or more. Searching 26 crossings in all coordinates changed their barriers by about 20% of their mean, and lowered 5 by over 0.1 eV. In a small cell, VASP's HSE06 repeated 172 sums of the two relaxation energies to 0.3% of their mean in the wider gaps, and to 0.5% in the narrower. In one more it ended in another electronic state, and was 55% higher. A barrier that rests on an extended curve is rough. Searching 47 defects again, with three times the random moves, found a state that was over 0.1 eV lower at 5 of their 154 stable charges (3%), all in oxides.", "definitions": "Q is the mass-weighted distance along the straight line from the higher charge's minimum (x = 0) to the lower's (x = 1). A charge's relaxation energy is its energy at the other's structure above its own minimum. Its phonon energy is from the cell's curvature along Q about that minimum, and its Huang–Rhys factor counts the phonons in its relaxation. A barrier on the curves is the least classical energy at which the two states meet, with the carrier at its band's edge. Tunnelling or a crossing off the line can make a real activation energy far lower, and a repulsive centre's field adds to it. Marcus's is (released − λ)²/4λ, for the mean relaxation energy λ, where the two are within twofold. A capture is inverted if it releases more than the final charge's relaxation energy. Light's energies are vertical ones, between the level and that band's edge. They're given where they lie in the gap and both charges keep the carrier on the defect, and don't show that it glows. A width is at half height, for a Gaussian. It takes one vibration along the line for all those in the cell, and so is narrower than they would give wherever soft and stiff ones both take part. A cross-section is for direct capture by many phonons alone, into one final structure, and is the coefficient over √(3kT/m), with the density-of-states mass. It leaves out capture through excited or hydrogen-like states, other vibrations, Auger capture and light, so a real one can be far larger. The carrier is taken to be in its band, though many oxides trap holes by themselves. A host's atom between the sites, with an empty site beside it, has sometimes just swung aside by about 1 Å, with its bonds whole. A small v is a vacancy.", "notes_with_values_in_HSE06_unless_they_name_another_method": ["Some of these results are doubtful; see the notes after them."], "band_gap_eV": {"HSE06": 1.14, "DD-r²SCAN": 1.15, "HISS": 1.42, "r²SCAN": 0.77}, "level_above_valence_band_eV": {"HSE06": 0.49, "DD-r²SCAN": 0.54, "HISS": 0.74, "r²SCAN": 0.34}, "distance_between_the_minima_u½Å": {"HSE06": 3.87, "DD-r²SCAN": 4.07, "HISS": 2.35, "r²SCAN": 4.77}, "longest_move_of_an_atom_Å": {"HSE06": 0.33, "DD-r²SCAN": 0.35, "HISS": 0.25, "r²SCAN": 0.42}, "states": [{"charge": 0, "net_spin_μB": 1, "structure_in_HSE06": "One Si lies between the sites, with 3 Si at 2.33 to 2.35 Å and 1 Y at 2.80 Å. One Y lies 0.78 Å from a 4-fold site of Si, with 6 Si at 2.70 to 3.29 Å. A 4-fold site of Si is empty, 1.13 Å from the Si and 1.67 Å from the Y. Those two atoms are 2.80 Å apart.", "relaxation_energy_eV": {"HSE06": 0.12, "DD-r²SCAN": 0.12, "HISS": 0.13, "r²SCAN": 0.13}, "phonon_energy_meV": {"HSE06": 8, "DD-r²SCAN": 8, "HISS": 12, "r²SCAN": 8}, "Huang_Rhys_factor": {"HSE06": 14.0, "DD-r²SCAN": 16.0, "HISS": 11.0, "r²SCAN": 16.0}}, {"charge": -1, "net_spin_μB": 0, "structure_in_HSE06": "One Si lies between the sites, with 6 Si at 2.38 to 2.88 Å and 1 Y at 2.89 Å. One Y lies 0.84 Å from a 4-fold site of Si, with 7 Si at 2.79 to 3.26 Å. A 4-fold site of Si is empty, 1.38 Å from the Si and 1.51 Å from the Y. Those two atoms are 2.89 Å apart.", "relaxation_energy_eV": {"HSE06": 0.16, "DD-r²SCAN": 0.16, "HISS": 0.11, "r²SCAN": 0.18}, "phonon_energy_meV": {"HSE06": 11, "DD-r²SCAN": 10, "HISS": 16, "r²SCAN": 9}, "Huang_Rhys_factor": {"HSE06": 15.0, "DD-r²SCAN": 16.0, "HISS": 7.2, "r²SCAN": 19.0}}], "electron_capture": {"reaction": "Y_Si(0) + e⁻ → Y_Si(-1)", "centre": "neutral", "energy_released_eV": {"HSE06": 0.65, "DD-r²SCAN": 0.61, "HISS": 0.67, "r²SCAN": 0.43}, "barrier_rests_on_an_extended_curve_in": "HSE06, DD-r²SCAN and r²SCAN", "barrier_on_the_curves_eV": {"HSE06": "0.4 to 0.8, by where the extension begins", "DD-r²SCAN": 0.5, "HISS": "not found, as the level stops moving", "r²SCAN": 0.12}, "Marcus's_barrier_eV": {"HSE06": 0.46, "DD-r²SCAN": 0.37, "HISS": 0.63, "r²SCAN": 0.12}, "emitted_light_eV": {"HSE06": 0.48, "DD-r²SCAN": 0.44, "HISS": 0.56, "r²SCAN": 0.25}, "its_width_at_0_K_eV": {"HSE06": 0.09, "DD-r²SCAN": 0.09, "HISS": 0.07, "r²SCAN": 0.09}, "absorbed_light_that_frees_the_carrier_eV": {"HSE06": 0.76, "DD-r²SCAN": 0.73, "HISS": 0.8, "r²SCAN": 0.56}, "direct_multiphonon_cross_section_at_300_K_cm²": {"DD-r²SCAN": 2.2e-21, "r²SCAN": 2.8e-16}, "in_HSE06": {"coupling_eV_per_u½Å": 0.0063, "coupling_taken_at": "Y_Si(-1)", "Sommerfeld_factor_at_300_K": 1.0}}, "hole_capture": {"reaction": "Y_Si(-1) + h⁺ → Y_Si(0)", "centre": "attractive", "energy_released_eV": {"HSE06": 0.49, "DD-r²SCAN": 0.54, "HISS": 0.74, "r²SCAN": 0.34}, "barrier_rests_on_an_extended_curve_in": "HSE06, DD-r²SCAN, HISS and r²SCAN", "barrier_on_the_curves_eV": {"HSE06": "0.7 to 1.8, by where the extension begins", "DD-r²SCAN": "0.9 to 2.1, by where the extension begins", "HISS": "1.0 to 1.7, by where the extension begins", "r²SCAN": 0.26}, "Marcus's_barrier_eV": {"HSE06": 0.22, "DD-r²SCAN": 0.27, "HISS": 0.81, "r²SCAN": 0.06}, "emitted_light_eV": {"HSE06": 0.37, "DD-r²SCAN": 0.42, "HISS": 0.62, "r²SCAN": 0.21}, "its_width_at_0_K_eV": {"HSE06": 0.07, "DD-r²SCAN": 0.07, "HISS": 0.1, "r²SCAN": 0.06}, "absorbed_light_that_frees_the_carrier_eV": {"HSE06": 0.65, "DD-r²SCAN": 0.71, "HISS": 0.86, "r²SCAN": 0.52}, "doubts_on_the_cross_section": "An attractive centre often captures much faster through its hydrogen-like states.", "direct_multiphonon_cross_section_at_300_K_cm²": {"r²SCAN": 2.2e-16}, "in_HSE06": {"coupling_eV_per_u½Å": 0.01, "coupling_taken_at": "Y_Si(0)", "Sommerfeld_factor_at_300_K": 6.9}}, "agreement_between_methods": {"the_level_lies": {"in the gap's lower half": "HSE06, DD-r²SCAN and r²SCAN", "in the gap's upper half": "HISS"}, "the_electron's_capture_is": {"inverted": "HSE06, DD-r²SCAN, HISS and r²SCAN"}, "the_hole's_capture_is": {"inverted": "HSE06, DD-r²SCAN, HISS and r²SCAN"}, "range_of_λ_among_the_hybrids_as_percent_of_its_mean": 18}, "atoms_in_HSE06": {"orbital_that_takes_the_carrier": "By Löwdin's projections at x = 0.5 and one k-point, which can make like atoms differ, it has 40% on Si1 (mostly p), and 8% on the half of the atoms that is furthest from the defect.", "bonds_and_near_distances_that_change_most_Å_from_0_to_-1": ["Si2–Y1 3.629 → 3.263", "Si5–Y1 2.702 → 2.791", "Si1–Y1 2.800 → 2.889", "Si2–Si1 2.328 → 2.376", "Si5–Si9 2.299 → 2.336", "Si3–Y1 3.291 → 3.263"], "columns": "atom | place at x = 0, in Å from the defect's middle | move to x = 1, in Å | moments at x = 0 and 1, in μB", "nearest_atoms": ["Si1 | 0.64 -0.81 -0.81 | 0.18 -0.12 -0.12 | 0.32 0.00", "Y1 | -0.67 0.94 0.94 | -0.18 -0.20 -0.20 | 0.06 0.00", "Si2 | -1.42 -1.57 -1.57 | 0.03 0.04 0.04 | 0.03 0.00", "Si3 | 1.44 -1.56 1.27 | -0.01 0.03 0.02 | 0.03 0.00", "Si4 | 1.44 1.27 -1.56 | -0.01 0.02 0.03 | 0.03 0.00", "Si5 | 0.08 2.78 2.78 | -0.04 -0.17 -0.17 | 0.04 0.00", "Si6 | -2.69 2.57 -0.14 | -0.03 0.04 -0.01 | 0.00 0.00", "Si7 | -2.69 -0.14 2.57 | -0.03 -0.01 0.04 | 0.00 0.00", "Si8 | 0.00 -2.90 -2.90 | 0.00 0.03 0.03 | 0.03 0.00", "Si9 | -1.38 4.03 4.04 | 0.05 -0.08 -0.08 | 0.00 0.00"]}, "curves_in_HSE06": {"columns": "x | Q in u½Å | the cell's energy in eV above its own minimum, of Y_Si(0) | of Y_Si(-1). Brackets mark a point that the curve leaves out, as one charge's electrons are changing their state there or before it, and a dash one that wasn't obtained.", "points": ["-3.52 | -13.62 | 2.703 | –", "-2.69 | -10.42 | 1.342 | (1.945)", "-1.79 | -6.95 | 0.519 | (1.117)", "-0.90 | -3.47 | 0.114 | 0.537", "0.00 | 0.00 | 0.000 | 0.162", "0.25 | 0.97 | 0.007 | 0.095", "0.50 | 1.94 | 0.029 | 0.044", "0.75 | 2.90 | 0.065 | 0.012", "1.00 | 3.87 | 0.118 | 0.000", "1.88 | 7.28 | 0.511 | 0.207", "2.43 | 9.41 | (0.968) | 0.663", "2.94 | 11.40 | – | 1.451", "3.43 | 13.30 | – | 2.652"]}, "host_crystal": {"primitive_cell_Å": ["0.0000 2.7221 -2.7221", "-2.7221 -2.7221 0.0000", "0.0000 2.7221 2.7221"], "supercell_matrix": [[-3, -6, -3], [-3, 0, 3], [-3, 0, -3]], "nearest_image_Å": 16.3, "means_over_directions_in_HSE06": {"optical_permittivity": 11.22, "static_permittivity": 11.2}, "masses_of_one_band_and_valley_in_HSE06": {"electron": {"density_of_states": 0.32, "harmonic_mean": 0.26}, "hole": {"density_of_states": 0.57, "harmonic_mean": 0.22}}}, "notes_on_the_results": {"notes_with_values_in_HSE06_unless_they_name_another_method": ["In HSE06 the range of the electron's barrier includes an extension from a point at which two orbitals seem to mix, which tends to be too high.", "In HISS an atom ended over 0.25 Å from its start, so the values are for another structure than HSE06's.", "In HISS the level stops moving along the line before it reaches the conduction band. An excited state, which an extended curve may follow, or other motions could still take it there, so this doesn't show that electrons are captured slowly.", "In HISS the range of the hole's barrier includes an extension from a point at which two orbitals seem to mix, which tends to be too high."]}, "run_times": ["HSE06 relaxation and search for lower electronic states in our DFT code, 3 runs (216 atoms): 28 to 40 s each on one H200.", "HSE06 in our DFT code: both charges' relaxations, the points of both curves, and the searches for lower electronic states (216 atoms): 278 s on one H100.", "HSE06 relaxation of the perfect supercell, and band edges in the primitive cell, in our DFT code (216 atoms): 23 s on one H200.", "HSE06 electron–phonon couplings with the band edges in our DFT code (216 atoms): 215 s on one H200.", "DD-r²SCAN in our DFT code: both charges' relaxations, the points of both curves, and the searches for lower electronic states (216 atoms): 315 s on one H200.", "DD-r²SCAN relaxation of the perfect supercell, and band edges in the primitive cell, in our DFT code (216 atoms): 19 s on one H200.", "HISS in our DFT code: both charges' relaxations, the points of both curves, and the searches for lower electronic states (216 atoms): 305 s on one H200.", "HISS relaxation of the perfect supercell, and band edges in the primitive cell, in our DFT code (216 atoms): 29 s on one H100.", "r²SCAN in our DFT code: both charges' relaxations, the points of both curves, and the searches for lower electronic states (216 atoms): 1,909 s on 32 vCPUs (AMD EPYC).", "r²SCAN relaxation of the perfect supercell, and band edges in the primitive cell, in our DFT code (216 atoms): 36 s on 32 vCPUs (AMD EPYC)."]}